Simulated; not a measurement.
{"material": "amorphous Sb₇Te₇₉S₁₄", "nominal_atomic_percent": {"S": 14.0, "Sb": 7.0, "Te": 79.0}, "how_its_cells_were_made": "A learned potential (a NEP) cooled 6 melts of about 100 atoms (starting temperature 1200 K) at 0.7 to 2.1 K/ps, under 0.3 GPa, and another, PET-MAD, annealed them. VASP, in r²SCAN+rVV10 without spin, then relaxed each glass's atoms and volume at 0 K. The melts were cooled under a load, which was chosen to bring six trial glasses near their measured densities. So fast a quench leaves more disorder than a real glass has, and the composition may really crystallise or unmix.", "cell": "Number 4 of 6. One cell's values scatter about the glass's.", "atoms_in_the_cell": {"S": 14, "Sb": 8, "Te": 80}, "structure": {"method": "A learned potential's quench, last relaxed in r²SCAN+rVV10 by our DFT code.", "cubic_cell_side_angstrom": 15.285, "positions_angstrom": {"S": [[14.06, 10.15, 0.33], [2.73, 2.29, 10.11], [8.16, 6.42, 15.16], [6.61, 3.1, 0.17], [6.19, 2.68, 12.06], [0.63, 12.03, 2.55], [14.86, 12.52, 12.64], [4.58, 14.83, 11.76], [3.14, 2.52, 13.87], [4.81, 6.3, 0.69], [11.34, 13.37, 14.07], [12.39, 13.89, 10.74], [14.68, 14.02, 0.32], [15.02, 11.5, 9.3]], "Sb": [[6.25, 5.18, 14.25], [13.33, 11.37, 11.08], [0.51, 11.91, 15.17], [5.37, 1.42, 14.02], [2.57, 4.45, 11.27], [10.34, 12.97, 11.74], [13.36, 14.5, 13.31], [5.04, 1.49, 10.22]], "Te": [[11.25, 6.2, 1.86], [3.87, 12.54, 9.23], [2.21, 14.39, 11.94], [14.62, 4.09, 12.41], [12.6, 0.64, 6.67], [0.22, 2.42, 1.34], [9.3, 14.5, 7.69], [0.79, 15.11, 8.14], [0.2, 13.22, 6.08], [3.73, 8.31, 8.45], [12.26, 8.07, 9.71], [8.02, 5.74, 4.75], [7.01, 10.21, 6.16], [12.11, 8.4, 5.23], [11.95, 5.25, 9.91], [6.34, 7.7, 6.99], [9.74, 8.96, 11.98], [5.77, 14.03, 1.12], [1.69, 7.09, 13.33], [10.59, 1.68, 12.48], [2.62, 14.78, 2.73], [4.05, 10.16, 11.37], [14.27, 6.94, 6.39], [14.15, 8.53, 11.92], [2.93, 5.08, 6.15], [5.97, 9.56, 1.69], [4.06, 0.85, 6.58], [8.12, 14.27, 14.94], [9.49, 8.24, 2.54], [12.81, 3.22, 14.29], [4.12, 1.8, 2.52], [8.95, 13.62, 5.03], [5.14, 4.36, 7.66], [7.47, 11.1, 8.79], [3.39, 7.08, 4.25], [4.85, 5.77, 10.1], [14.52, 1.87, 10.72], [0.91, 8.02, 9.55], [9.44, 1.51, 0.28], [9.33, 4.9, 11.02], [6.24, 11.96, 2.94], [10.88, 11.56, 5.13], [14.17, 6.16, 0.49], [12.25, 11.55, 2.73], [10.13, 5.16, 6.65], [4.5, 11.8, 13.58], [8.74, 15.25, 11.14], [8.01, 1.83, 7.26], [1.07, 2.06, 6.59], [5.32, 5.35, 2.9], [13.92, 15.15, 4.35], [3.14, 8.99, 1.5], [2.92, 10.75, 7.3], [12.45, 2.2, 3.01], [11.68, 0.19, 1.22], [14.53, 5.58, 3.96], [7.84, 9.2, 14.01], [3.67, 13.81, 5.17], [8.53, 3.44, 3.16], [13.46, 11.76, 7.41], [7.2, 11.81, 13.13], [1.42, 5.03, 0.02], [4.37, 7.72, 12.86], [0.64, 5.32, 9.3], [10.32, 5.25, 14.6], [6.37, 13.69, 8.34], [12.34, 9.41, 14.05], [8.32, 7.31, 10.21], [1.98, 3.52, 3.15], [15.0, 7.96, 2.52], [6.3, 1.78, 5.02], [10.27, 7.86, 7.23], [10.29, 2.12, 4.88], [10.19, 10.56, 1.17], [1.63, 0.67, 14.4], [2.46, 10.79, 3.49], [13.71, 3.17, 6.75], [10.19, 11.68, 8.68], [11.89, 2.14, 9.9], [0.96, 8.98, 5.25]]}}, "density": {"method": "The volume that VASP's r²SCAN+rVV10 gave after the learned potential's quench.", "known_error": "It was about 4% under the measured density in 32 chalcogenide glasses and films.", "g_per_cm3": 5.41}, "thermal_conductivity": {"method": "Calculated by the harmonic theory of Allen and Feldman, in r²SCAN+rVV10 without spin, by our plane-wave PAW DFT code. That relaxed the cell's atoms again at its volume, to 0.003 eV/Å, and found its force constants by perturbation theory, at 300 eV and Γ. They were interpolated to 4×4×4 wavevectors. The long-ranged forces of the Born charges are left out in this cell, where the filled and empty levels at that k-point, which may be a defect's, lie within 0.5 eV, and the levels there are smeared by 0.05 eV. A mode's diffusivity sums its couplings to the others by the heat flux, and we gave that sum's delta function a Gaussian's standard deviation of 0.26 meV, which is four spacings of the lower half of the modes. The modes have Bose–Einstein statistics, and the structure is frozen at every temperature. Anharmonicity, the long free paths of sound waves, any electrons' heat and a film's interfaces are left out.", "known_error": "It usually reads low, and it failed its check on changes. For about 35 chalcogenide glasses and films at room temperature, it gave a median of about 0.75 of the measured value, and 0.6 to 1.15 for eight in ten. Most bulk selenides read about 0.7, as did Ge₂Sb₂Te₅, the best-measured film, while one laboratory's films and two Te-rich glasses mostly read high. It followed the changes among bulk Ge–Ga–Se glasses, but among like tellurides it did worse than assuming none. Other temperatures are unchecked, and many such glasses soften or crystallise below 600 K.", "at_300_k_w_per_m_k": 0.137, "along_x_y_and_z_at_300_k_w_per_m_k": [0.138, 0.139, 0.134], "by_temperature_w_per_m_k": {"100 K": 0.13, "150 K": 0.134, "200 K": 0.136, "250 K": 0.136, "300 K": 0.137, "400 K": 0.137, "500 K": 0.138, "600 K": 0.138}}, "notes_on_the_results": {"remarks": ["2 of the 6 melts showed Bragg peaks at first, and ended amorphous only when cooled again, faster."]}, "run_times": ["r²SCAN+rVV10 relaxation, perturbation theory and Allen–Feldman sums in our DFT code (102 atoms): 3,625 s on 16 vCPUs (Intel Xeon)."]}